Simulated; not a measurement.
{"formula": "PtIn6Ga2O8", "space_group": "Fm-3m", "property": "lattice thermal conductivity", "of": {"temperature_K": 300}, "method": {"name": "the phonons' Boltzmann equation with three-phonon, four-phonon and isotope scattering, and wave-like tunnelling between branches, on forces from r²SCAN", "program": "The DFT code, phono3py 4.13 and FourPhonon 1.3, with our own scripts for the force constants", "known_error": "In our test of r²SCAN near 300 K on 44 crystals that are bonded in three dimensions, it lay typically 13% above single crystals' measured values and 50% above polycrystals', and one in ten was off by a factor of 2."}, "notes": ["The crystal is taken as perfectly ordered, and any mixing of its elements on one kind of site, as in a solid solution, would usually lower the conductivity, and greatly if their masses differ widely.", "The conductivity is a mean over directions, for the perfect lattice as it is at 0 K, whether or not that survives to this temperature.", "The force constants were fitted to the forces in 38 randomly displaced supercells, with Born charges found by perturbation theory with r²SCAN.", "The strongest bonds set the cubic forces' share, which says little of a loosely held atom.", "The carriers' medians are weighted by the heat that each mode carries, and that of the free path needn't be the product of the other two. These medians follow whichever modes still carry the heat, so more scattering can raise them.", "Branches are counted from the lowest at each wavevector.", "The phonons' mesh has 343 wavevectors, and a listed mode's share of the heat is that of all its equivalent wavevectors together. The modes nearest Γ also stand for the longer waves that the mesh misses, so their shares, and those of the lowest frequencies, depend on the mesh.", "Tunnelling between branches is in the conductivity, and is left out of the shares of the heat and of the medians.", "The grains' walls are taken to scatter every phonon.", "Wavevectors q are in the reciprocal axes of the conventional cell.", "The values leave out spin–orbit coupling.", "The remaining notes are on the crystal's structure and ground state.", "The gap of an oxide of Zn, Cd, In or tetravalent Sn in r²SCAN is often half the real one.", "With spin–orbit coupling a gap in r²SCAN is usually too narrow, so it needn't be nearer the real one than the gap without."], "values": {"conductivity_W_per_m_K": 12, "isotopically_pure_conductivity_W_per_m_K": 12, "conductivity_in_100_nm_grains_W_per_m_K": 5.1, "frequency_below_which_heat_is_carried_in_100_nm_grains_cm-1": {"50%": 65, "90%": 142}, "percent_of_heat_by_the_lowest_three_branches_in_100_nm_grains": 64, "lattice_thermal_diffusivity_mm2_per_s": 4.9, "isochoric_heat_capacity_MJ_per_m3_K": 2.34, "heat_carriers": {"median_free_path_nm": 140, "median_speed_km_per_s": 3.0, "median_lifetime_ps": 37, "percent_of_heat_capacity_that_carries_half_the_heat": 0.5}, "frequency_below_which_heat_is_carried_cm-1": {"50%": 52, "90%": 101}, "percent_of_heat_by_frequency_cm-1": {"0 to 40": 24, "40 to 60": 43, "60 to 80": 14, "80 to 100": 9, "100 to 120": 3, "120 to 140": 2, "over 140": 5}, "percent_of_heat_by_branch": {"1": 28, "2": 28, "3": 24, "4": 1, "5": 1, "6": 8, "7 to 51": 10}, "modes_that_carry_the_most_heat": [{"branch": 3, "at": "q = (2/7, 0, 0)", "equivalent_wavevectors": 6, "frequency_cm-1": 55, "speed_km_per_s": 5.5, "lifetime_ps": 81, "percent_of_heat": 10.6}, {"branch": 1, "at": "q = (1/7, 1/7, 1/7)", "equivalent_wavevectors": 8, "frequency_cm-1": 25, "speed_km_per_s": 3.0, "lifetime_ps": 160, "percent_of_heat": 9.1}, {"branch": 2, "at": "q = (1/7, 1/7, 1/7)", "equivalent_wavevectors": 8, "frequency_cm-1": 25, "speed_km_per_s": 3.0, "lifetime_ps": 160, "percent_of_heat": 9.1}, {"branch": 3, "at": "q = (1/7, 1/7, 1/7)", "equivalent_wavevectors": 8, "frequency_cm-1": 43, "speed_km_per_s": 5.1, "lifetime_ps": 53, "percent_of_heat": 8.5}, {"branch": 3, "at": "q = (2/7, 2/7, 0)", "equivalent_wavevectors": 12, "frequency_cm-1": 70, "speed_km_per_s": 4.8, "lifetime_ps": 29, "percent_of_heat": 4.8}, {"branch": 6, "at": "q = (3/7, 1/7, 1/7)", "equivalent_wavevectors": 24, "frequency_cm-1": 85, "speed_km_per_s": 4.4, "lifetime_ps": 17, "percent_of_heat": 4.4}, {"branch": 2, "at": "q = (3/7, 1/7, 1/7)", "equivalent_wavevectors": 24, "frequency_cm-1": 44, "speed_km_per_s": 2.9, "lifetime_ps": 35, "percent_of_heat": 3.9}, {"branch": 2, "at": "q = (2/7, 2/7, 0)", "equivalent_wavevectors": 12, "frequency_cm-1": 44, "speed_km_per_s": 3.0, "lifetime_ps": 58, "percent_of_heat": 3.7}], "heat_capacity_weighted_anharmonic_linewidth_percent_of_frequency": 2.1, "cubic_forces_at_classical_thermal_displacements_percent_of_harmonic": 16, "four_phonon_percent_of_heat_carrying_phonons_scattering": 6, "tunnelling_percent_of_conductivity": 4}, "structure": {"cell": {"a": 10.03}, "sites": [["Pt", "4a", 0, 0, 0], ["In", "24e", 0.2537, 0, 0], ["Ga", "8c", 0.25, 0.25, 0.25], ["O", "32f", 0.3587, 0.3587, 0.3587]], "relaxed_in": "r²SCAN", "starting_structure": "a calculated one from the Materials Project"}, "ground_state": {"method": "r²SCAN", "program": "dft", "energy_above_hull_meV_per_atom": 0, "magnetic_order": "none"}, "notes_on_the_results": {"notes": ["The conductivity would be 6% higher without four-phonon scattering, and unchanged in the relaxation-time approximation.", "Our own correction for the longest sound waves, which phono3py's mesh samples poorly, gives 19% of the conductivity.", "Tunnelling isn't calculated again for the mean values without four-phonon scattering, with one isotope of each element and in grains, but is held at 0.41 W/(m K).", "By the fitted force constants, the lowest optical mode at Γ is 70 cm⁻¹, with 95% of its kinetic energy on In; and the lowest mode of the waves that double the cell, at L, is 67 cm⁻¹, moving the atoms mostly across the wavevector, with 74% of its kinetic energy on In and 15% on Pt.", "A separate calculation of its harmonic spectrum, by frozen waves, found no imaginary mode at its own wavevectors."]}, "run_times": {"this_property": ["Drawing of randomly displaced supercells: 1 s on 4 vCPUs (AMD EPYC).", "r²SCAN single point, 22 runs: from 25 s (51 atoms, 9 k-points) to 5.5 min (51 atoms, 32 k-points) on 4 vCPUs, summing to 28 min.", "r²SCAN single point, 18 runs: from 8 s (51 atoms, 9 k-points) to 1.7 min (85 atoms, 2×2×2 k-mesh) on 16 vCPUs, summing to 6.5 min.", "r²SCAN single point, 2 runs (85 atoms, 9 k-points): 3 to 4 s each on one H100 GPU.", "r²SCAN DFPT permittivity and Born charges with their ground state (17 atoms, 5×5×5 k-mesh, further k-points of its own for the field's response): 3.9 min on 4 vCPUs (Intel Xeon 6975P-C).", "phono3py and FourPhonon, phonon Boltzmann transport with three-phonon scattering and randomly sampled four-phonon processes, after a fit of force constants to given forces (17 atoms, 343 three-phonon q-points): 36 s on 16 vCPUs (AMD EPYC).", "Together these used 4.0 vCPU-hours and 7 s of an H100."]}}